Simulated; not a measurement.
{"formula": "NiFe2O4", "space_group": "Imma", "property": "the gap and the moments in a hybrid functional", "method": {"name": "a hybrid functional, starting from the crystal as relaxed in r²SCAN+U (U = 2.4 eV on Ni and 2.5 eV on Fe)", "program": "dft", "settings": {"hybrid": "B3LYP"}, "run_in": "B3LYP", "as_run": ["The DFT code calculated the crystal as relaxed in r²SCAN+U, with no atom moved and in its magnetic order, in B3LYP, which has 20% exact exchange at every range, with parameters fitted to molecules."], "in_general": "Bands and any moments are made self-consistent in the hybrid from the ground state's magnetic order, with atoms held and without spin–orbit coupling. The less a crystal screens, the more exact exchange it needs. In our tests against 125 nonmagnetic solids' measured gaps, HSE06 was mostly nearer where PBE0 gave under 5 eV, which averaged 0.5 too wide. PBE0 was nearer above. Beyond 6.5 eV both fell short. The DFT code gives the levels and the moments, and our own scripts find the band edges among them.", "caveats": ["The real crystal is a cubic inverse spinel, with Ni and Fe mixed on the octahedral sites. This is an ordered model of it, in Imma, whose a and b axes lie at 45° to the cube's."]}, "notes": ["The DFT code calculated the crystal as relaxed in r²SCAN+U, with no atom moved and in its magnetic order, in B3LYP, which has 20% exact exchange at every range, with parameters fitted to molecules."], "values": {"band_gap_by_B3LYP_in_eV": 2.49}, "structure": {"cell": {"a": 5.931, "b": 5.904, "c": 8.333}, "sites": [["Ni", "4a", 0, 0, 0], ["Fe", "4c", 0.25, 0.25, 0.25], ["Fe", "4e", 0, 0.25, 0.6211], ["O", "8h", 0, 0.0145, 0.2481], ["O", "8i", 0.2411, 0.25, 0.0095]], "relaxed_in": "r²SCAN+U (U = 2.4 eV on Ni and 2.5 eV on Fe)", "starting_structure": "a calculated one from the Materials Project"}, "notes_on_the_results": {"notes": ["Band gap (B3LYP): 2.49 eV, from the top of the valence bands at Γ in the majority spin to the bottom of the conduction bands at Γ in the other. The least direct gap within one spin is 3.03 eV, at the zone-boundary point k = (0, 0, 1). r²SCAN+U's own gap is 1.70 eV, and its least direct gap within one spin is 2.35 eV. Here k is in the reciprocal axes of the conventional cell.", "Moments in B3LYP: Ni 1.62 (1.64 before), Fe1 3.93 (3.96 before), Fe2 3.69 (3.73 before) μB, with a net moment of 2.00 μB per formula unit."]}, "run_times": {"this_calculation": ["B3LYP single point with band energies (14 atoms, 48 k-points, bands at 4 k-points, spin-polarised): 1.9 min on 16 vCPUs (AMD EPYC)."]}}